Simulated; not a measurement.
{"material": "YScO₃/SrSnO₃ on KNbO₃(001)", "family": "junctions of perovskite oxides", "design": {"substrate": "KNbO3", "face": "001", "first": "YScO3", "second": "SrSnO3"}, "junction": "YScO₃/SrSnO₃ on KNbO₃(001)", "structure": "perovskite", "substrate": "KNbO₃", "face": "(001)", "method": {"program": "dft", "version": "0.2.0 for most permittivities and relaxations of superlattices", "settings": "PAW at 520 eV. Each layer is relaxed in r²SCAN as a strained bulk crystal. Its band edges are those of a dielectric-dependent hybrid, which is PBE0 with its share of exact exchange set once to the inverse of the layer's electronic permittivity in r²SCAN. r²SCAN adds the shifts from a finer k-mesh and from spin–orbit coupling. The potentials at the atoms of an r²SCAN superlattice line up the two layers, whose middles are held while the interfaces relax, and the barriers are the mean of its two interfaces'."}, "check_against_measurements": {"summary": "The barrier for holes was compared with five measured junctions (Schafranek et al., 2011; Treske et al., 2015; Baniecki et al., 2017; Kim et al., 2019; Hoffmann et al., 2026), which are too few for a verdict. Two of the five are photoemission values that their authors think 0.3 and 0.4 eV too small, and two more junctions were left out since laboratories disagree. Its mean error was 0.58 eV in a value, more than the measured values' mean size of 0.34 eV, and 0.43 eV in a change between two junctions, which beats predicting no change (0.73 eV) only through one of the five. Two barriers calculated as 1.1 eV were measured as 0.16 and 0.30 eV, and one calculated as −0.54 eV as 0.15 eV. HSE06, which hadn't been chosen beforehand, did better on the same five, with 0.37 eV in a value and 0.16 eV in a change. The barrier for electrons did worse than predicting no change, with a mean error of 1.2 eV on six junctions, whose values were derived from valence offsets and gaps, or from tunnelling fits that their authors call underestimates (Kim et al., 2017 and 2019; Cho et al., 2021). Alloys and the gaps are unchecked.", "properties": {"barrier for holes": {"bar": "missed, with too few cases, an error in a change of 0.43 eV, against a bar of 0.35 and 0.73 for predicting no change, and an error in a value of 0.58 eV, against a bar of 0.17", "least_change_taken_as_resolved": "0.75 eV"}}, "failed": {"barrier for electrons": "an error in a change of 0.83 eV, against a bar of 0.13 and 0.27 for predicting no change"}}, "warnings": "An alloy is one small ordered cell, the interfaces are undoped, and the atoms don't vibrate. Whether a layer could be grown, or would relax its strain, separate or take another structure, is untested. Each bulk layer keeps a centre of inversion, so a ferroelectric is calculated unpolarised. The superlattice's free planes can polarise. In five junctions with a titanate, barring their moves in the plane changed the r²SCAN line-up by up to 0.05 eV. Relaxed in the DFT code's r²SCAN, eleven alloys' lattice constants lay from 0.1% below to 0.8% above the interpolated ones, so an alloy's strains can be out by that much. Two B cations in equal amounts are in rock-salt order, whose gap may be far from a random alloy's. The layers share an AO plane at one interface and a BO₂ plane at the other, and the barriers are the mean of the two. Those planes leave no charge even where the cations' valences differ, so any electron gas is left out.", "definitions": "The barrier for electrons is the second layer's conduction edge less the first's, and that for holes is the first's valence edge less the second's. Of the four methods, the last is the result, and the only one that the check against measurements speaks of. The substrate only sets the lattice in the plane. Strain is positive under tension, against a lattice that in an alloy is interpolated linearly between calculated ones.", "barriers_from_the_first_layer_into_the_second_eV": {"r²SCAN": {"electrons": -2.421, "holes": 0.499}, "HSE06": {"electrons": -2.855, "holes": 0.621}, "dielectric-dependent hybrid": {"electrons": -2.793, "holes": 0.774}, "that hybrid with spin–orbit coupling": {"electrons": -2.788, "holes": 0.777}}, "calculated_alignment": "staggered (type II)", "layers": [{"material": "YScO₃", "is_an_ordered_model_of_an_alloy": false, "strains_along_the_cell_vectors_in_the_plane_percent": [1.4, 1.4], "principal_strains_in_the_plane_percent": [1.4, 1.4], "strain_along_the_growth_percent": -1.01, "mean_bonds_A": {"Sc–O": 2.111}, "mean_B_O_B_angles_degrees": {"in the plane": 142.0, "across the plane": 135.6}, "electronic_permittivity_r2scan": 4.36, "share_of_exact_exchange": 0.229, "orbitals_of_the_edges_r2scan": {"valence": {"O 2p": 0.988, "Y 4d": 0.007}, "conduction": {"O 2p": 0.057, "Sc 3d": 0.813, "Y 4d": 0.129}}, "gap_eV": {"r²SCAN": 4.728, "HSE06": 5.966, "dielectric-dependent hybrid": 6.507, "that hybrid with spin–orbit coupling": 6.505}, "structure_before_relaxing_A": {"symbols": ["O", "O", "O", "O", "O", "O", "O", "O", "O", "O", "O", "O", "Sc", "Sc", "Sc", "Sc", "Y", "Y", "Y", "Y"], "cell": [[5.652, 0.0, 0.0], [0.0, 5.652, 0.0], [0.0, 0.0, 7.817545]], "positions": [[1.2717, 1.5543, -0.195434], [4.0977, 1.2717, 0.195434], [1.5543, 4.3803, -0.195434], [4.3803, 4.0977, 0.195434], [0.282606, 0.0, 1.954386], [2.543394, 2.826, 1.954386], [1.2717, 1.5543, 4.104207], [4.0977, 1.2717, 3.713338], [1.5543, 4.3803, 4.104207], [4.3803, 4.0977, 3.713338], [-0.282606, 0.0, 5.863159], [3.108606, 2.826, 5.863159], [0.0, 0.0, 0.0], [2.826, 2.826, 0.0], [0.0, 0.0, 3.908773], [2.826, 2.826, 3.908773], [2.826, 0.0, 1.954386], [0.0, 2.826, 1.954386], [2.826, 0.0, 5.863159], [0.0, 2.826, 5.863159]]}, "structure_after_relaxing_A": {"symbols": ["O", "O", "O", "O", "O", "O", "O", "O", "O", "O", "O", "O", "Sc", "Sc", "Sc", "Sc", "Y", "Y", "Y", "Y"], "cell": [[5.652, 0.0, 0.0], [0.0, 5.652, 0.0], [0.0, 0.0, 7.803341]], "positions": [[1.085518, 1.747692, 7.297923], [3.911518, 1.078308, 0.505419], [1.740482, 4.573692, 7.297923], [4.566482, 3.904308, 0.505419], [0.725158, 0.326545, 1.950835], [2.100842, 3.152545, 1.950835], [1.085518, 1.747692, 4.407089], [3.911518, 1.078308, 3.396252], [1.740482, 4.573692, 4.407089], [4.566482, 3.904308, 3.396252], [4.926842, -0.326545, 5.852506], [3.551158, 2.499455, 5.852506], [0.0, -0.0, 0.0], [2.826, 2.826, 0.0], [0.0, -0.0, 3.901671], [2.826, 2.826, 3.901671], [2.89193, -0.31306, 1.950835], [-0.06593, 2.51294, 1.950835], [2.76007, 0.31306, 5.852506], [0.06593, 3.13906, 5.852506]]}}, {"material": "SrSnO₃", "is_an_ordered_model_of_an_alloy": false, "strains_along_the_cell_vectors_in_the_plane_percent": [-1.24, -1.24], "principal_strains_in_the_plane_percent": [-1.24, -1.24], "strain_along_the_growth_percent": 1.01, "mean_bonds_A": {"Sn–O": 2.051}, "mean_B_O_B_angles_degrees": {"in the plane": 156.8, "across the plane": 160.4}, "electronic_permittivity_r2scan": 3.95, "share_of_exact_exchange": 0.253, "orbitals_of_the_edges_r2scan": {"valence": {"O 2p": 0.992, "Sr 4p": 0.005}, "conduction": {"O 2s": 0.243, "O 2p": 0.197, "Sn 5s": 0.459, "Sr 4s": 0.008, "Sr 5s": 0.093}}, "gap_eV": {"r²SCAN": 2.806, "HSE06": 3.732, "dielectric-dependent hybrid": 4.489, "that hybrid with spin–orbit coupling": 4.494}, "structure_before_relaxing_A": {"symbols": ["O", "O", "O", "O", "O", "O", "O", "O", "O", "O", "O", "O", "Sn", "Sn", "Sn", "Sn", "Sr", "Sr", "Sr", "Sr"], "cell": [[5.652, 0.0, 0.0], [0.0, 5.652, 0.0], [0.0, 0.0, 8.154853]], "positions": [[1.2717, 1.5543, -0.20386], [4.0977, 1.2717, 0.20386], [1.5543, 4.3803, -0.20386], [4.3803, 4.0977, 0.20386], [0.282616, 0.0, 2.038713], [2.543384, 2.826, 2.038713], [1.2717, 1.5543, 4.281287], [4.0977, 1.2717, 3.873567], [1.5543, 4.3803, 4.281287], [4.3803, 4.0977, 3.873567], [-0.282616, 0.0, 6.11614], [3.108616, 2.826, 6.11614], [0.0, 0.0, 0.0], [2.826, 2.826, 0.0], [0.0, 0.0, 4.077427], [2.826, 2.826, 4.077427], [2.826, 0.0, 2.038713], [0.0, 2.826, 2.038713], [2.826, 0.0, 6.11614], [0.0, 2.826, 6.11614]]}, "structure_after_relaxing_A": {"symbols": ["O", "O", "O", "O", "O", "O", "O", "O", "O", "O", "O", "O", "Sn", "Sn", "Sn", "Sn", "Sr", "Sr", "Sr", "Sr"], "cell": [[5.652, 0.0, 0.0], [0.0, 5.652, 0.0], [0.0, 0.0, 8.175419]], "positions": [[1.192696, 1.631908, 7.908259], [4.018696, 1.194092, 0.26716], [1.633304, 4.457908, 7.908259], [4.459304, 4.020092, 0.26716], [0.347212, 0.064715, 2.043855], [2.478788, 2.890715, 2.043855], [1.192696, 1.631908, 4.354869], [4.018696, 1.194092, 3.82055], [1.633304, 4.457908, 4.354869], [4.459304, 4.020092, 3.82055], [5.304788, -0.064715, 6.131564], [3.173212, 2.761285, 6.131564], [0.0, 0.0, 0.0], [2.826, 2.826, 0.0], [0.0, 0.0, 4.087709], [2.826, 2.826, 4.087709], [2.854903, -0.151386, 2.043855], [-0.028903, 2.674614, 2.043855], [2.797097, 0.151386, 6.131564], [0.028903, 2.977386, 6.131564]]}}], "superlattice": {"thicknesses_A": {"SrSnO₃": 22.5, "YScO₃": 25.4}, "atoms_held": [1, 3, 6, 8, 11, 14, 17, 20, 23, 26, 29, 31, 34, 36, 39, 42, 45, 48, 51, 53, 56, 59, 63, 66, 70, 73, 76, 79, 82, 85, 89, 92, 95, 98, 102, 105, 108, 111, 115, 118], "structure_before_relaxing_A": {"symbols": ["O", "O", "O", "O", "O", "O", "O", "O", "O", "O", "O", "O", "O", "O", "O", "O", "O", "O", "O", "O", "O", "O", "O", "O", "O", "O", "O", "O", "O", "O", "O", "O", "O", "Sn", "Sn", "Sn", "Sn", "Sn", "Sn", "Sn", "Sn", "Sn", "Sn", "Sn", "Sr", "Sr", "Sr", "Sr", "Sr", "Sr", "Sr", "Sr", "Sr", "Sr", "Sr", "O", "O", "O", "O", "O", "O", "O", "O", "O", "O", "O", "O", "O", "O", "O", "O", "O", "O", "O", "O", "O", "O", "O", "O", "O", "O", "O", "O", "O", "O", "O", "O", "O", "O", "O", "O", "O", "O", "O", "Sc", "Sc", "Sc", "Sc", "Sc", "Sc", "Sc", "Sc", "Sc", "Sc", "Sc", "Sc", "Sc", "Y", "Y", "Y", "Y", "Y", "Y", "Y", "Y", "Y", "Y", "Y", "Y", "Y"], "cell": [[5.652, 0.0, 0.0], [0.0, 5.652, 0.0], [0.0, 0.0, 47.84326]], "positions": [[1.192696, 1.631908, 47.576101], [1.192696, 1.631908, 7.908259], [1.192696, 1.631908, 16.083678], [4.018696, 1.194092, 8.442579], [4.018696, 1.194092, 16.617998], [1.633304, 4.457908, 47.576101], [1.633304, 4.457908, 7.908259], [1.633304, 4.457908, 16.083678], [4.459304, 4.020092, 8.442579], [4.459304, 4.020092, 16.617998], [0.347212, 0.064715, 2.043855], [0.347212, 0.064715, 10.219274], [0.347212, 0.064715, 18.394693], [2.478788, 2.890715, 2.043855], [2.478788, 2.890715, 10.219274], [2.478788, 2.890715, 18.394693], [1.192696, 1.631908, 4.354869], [1.192696, 1.631908, 12.530288], [1.192696, 1.631908, 20.705707], [4.018696, 1.194092, 3.82055], [4.018696, 1.194092, 11.995969], [4.018696, 1.194092, 20.171388], [1.633304, 4.457908, 4.354869], [1.633304, 4.457908, 12.530288], [1.633304, 4.457908, 20.705707], [4.459304, 4.020092, 3.82055], [4.459304, 4.020092, 11.995969], [4.459304, 4.020092, 20.171388], [5.304788, 5.587285, 6.131564], [5.304788, 5.587285, 14.306983], [3.173212, 2.761285, 6.131564], [3.173212, 2.761285, 14.306983], [3.173212, 2.761285, 22.482402], [-0.0, -0.0, 0.0], [-0.0, -0.0, 8.175419], [-0.0, -0.0, 16.350838], [2.826, 2.826, 8.175419], [2.826, 2.826, 16.350838], [-0.0, -0.0, 4.087709], [-0.0, -0.0, 12.263128], [-0.0, -0.0, 20.438547], [2.826, 2.826, 4.087709], [2.826, 2.826, 12.263128], [2.826, 2.826, 20.438547], [2.854903, 5.500614, 2.043855], [2.854903, 5.500614, 10.219274], [2.854903, 5.500614, 18.394693], [5.623097, 2.674614, 2.043855], [5.623097, 2.674614, 10.219274], [5.623097, 2.674614, 18.394693], [2.797097, 0.151386, 6.131564], [2.797097, 0.151386, 14.306983], [0.028903, 2.977386, 6.131564], [0.028903, 2.977386, 14.306983], [0.028903, 2.977386, 22.482402], [1.085518, 1.747692, 23.927819], [1.085518, 1.747692, 31.73116], [1.085518, 1.747692, 39.534501], [3.911518, 1.078308, 24.938656], [3.911518, 1.078308, 32.741997], [3.911518, 1.078308, 40.545338], [3.911518, 1.078308, 0.505419], [1.740482, 4.573692, 23.927819], [1.740482, 4.573692, 31.73116], [1.740482, 4.573692, 39.534501], [4.566482, 3.904308, 24.938656], [4.566482, 3.904308, 32.741997], [4.566482, 3.904308, 40.545338], [4.566482, 3.904308, 0.505419], [0.725158, 0.326545, 26.384072], [0.725158, 0.326545, 34.187413], [0.725158, 0.326545, 41.990754], [2.100842, 3.152545, 26.384072], [2.100842, 3.152545, 34.187413], [2.100842, 3.152545, 41.990754], [1.085518, 1.747692, 28.840326], [1.085518, 1.747692, 36.643667], [1.085518, 1.747692, 44.447008], [3.911518, 1.078308, 27.829489], [3.911518, 1.078308, 35.63283], [3.911518, 1.078308, 43.436171], [1.740482, 4.573692, 28.840326], [1.740482, 4.573692, 36.643667], [1.740482, 4.573692, 44.447008], [4.566482, 3.904308, 27.829489], [4.566482, 3.904308, 35.63283], [4.566482, 3.904308, 43.436171], [4.926842, 5.325455, 22.482402], [4.926842, 5.325455, 30.285743], [4.926842, 5.325455, 38.089084], [4.926842, 5.325455, 45.892425], [3.551158, 2.499455, 30.285743], [3.551158, 2.499455, 38.089084], [3.551158, 2.499455, 45.892425], [0.0, -0.0, 24.433237], [0.0, -0.0, 32.236578], [0.0, -0.0, 40.039919], [2.826, 2.826, 24.433237], [2.826, 2.826, 32.236578], [2.826, 2.826, 40.039919], [2.826, 2.826, -0.0], [0.0, -0.0, 28.334908], [0.0, -0.0, 36.138249], [0.0, -0.0, 43.94159], [2.826, 2.826, 28.334908], [2.826, 2.826, 36.138249], [2.826, 2.826, 43.94159], [2.89193, 5.33894, 26.384072], [2.89193, 5.33894, 34.187413], [2.89193, 5.33894, 41.990754], [5.58607, 2.51294, 26.384072], [5.58607, 2.51294, 34.187413], [5.58607, 2.51294, 41.990754], [2.76007, 0.31306, 22.482402], [2.76007, 0.31306, 30.285743], [2.76007, 0.31306, 38.089084], [2.76007, 0.31306, 45.892425], [0.06593, 3.13906, 30.285743], [0.06593, 3.13906, 38.089084], [0.06593, 3.13906, 45.892425]]}, "structure_after_relaxing_A": {"symbols": ["O", "O", "O", "O", "O", "O", "O", "O", "O", "O", "O", "O", "O", "O", "O", "O", "O", "O", "O", "O", "O", "O", "O", "O", "O", "O", "O", "O", "O", "O", "O", "O", "O", "Sn", "Sn", "Sn", "Sn", "Sn", "Sn", "Sn", "Sn", "Sn", "Sn", "Sn", "Sr", "Sr", "Sr", "Sr", "Sr", "Sr", "Sr", "Sr", "Sr", "Sr", "Sr", "O", "O", "O", "O", "O", "O", "O", "O", "O", "O", "O", "O", "O", "O", "O", "O", "O", "O", "O", "O", "O", "O", "O", "O", "O", "O", "O", "O", "O", "O", "O", "O", "O", "O", "O", "O", "O", "O", "O", "Sc", "Sc", "Sc", "Sc", "Sc", "Sc", "Sc", "Sc", "Sc", "Sc", "Sc", "Sc", "Sc", "Y", "Y", "Y", "Y", "Y", "Y", "Y", "Y", "Y", "Y", "Y", "Y", "Y"], "cell": [[5.652, 0.0, 0.0], [0.0, 5.652, 0.0], [0.0, 0.0, 47.84326]], "positions": [[1.119307, 1.632372, 47.369842], [1.192696, 1.631908, 7.908259], [1.203382, 1.621243, 16.07567], [4.018696, 1.194092, 8.442579], [4.033522, 1.209355, 16.628014], [1.643393, 4.49903, 47.359816], [1.633304, 4.457908, 7.908259], [1.623123, 4.44495, 16.060643], [4.459304, 4.020092, 8.442579], [4.446441, 4.030896, 16.620236], [0.380984, 0.078252, 2.033935], [0.347212, 0.064715, 10.219274], [0.401341, 0.064927, 18.397707], [2.475587, 2.89867, 2.063014], [2.478788, 2.890715, 10.219274], [2.42791, 2.926539, 18.406123], [1.203502, 1.609421, 4.381858], [1.192696, 1.631908, 12.530288], [1.26551, 1.579384, 20.809523], [4.034475, 1.19179, 3.824974], [4.018696, 1.194092, 11.995969], [4.038911, 1.20964, 20.049247], [1.623751, 4.444822, 4.382148], [1.633304, 4.457908, 12.530288], [1.722055, 4.540451, 20.864965], [4.461158, 4.021311, 3.823137], [4.459304, 4.020092, 11.995969], [4.50947, 4.005728, 20.056783], [5.297388, 5.582835, 6.139222], [5.304788, 5.587285, 14.306983], [3.177694, 2.75879, 6.131881], [3.173212, 2.761285, 14.306983], [3.305344, 2.580134, 22.396199], [-0.045758, -0.014645, 0.001584], [0.0, 0.0, 8.175419], [0.006655, -0.005715, 16.35322], [2.826, 2.826, 8.175419], [2.820944, 2.827797, 16.351519], [0.005647, -0.008708, 4.098116], [0.0, 0.0, 12.263128], [-0.015967, 0.004974, 20.442831], [2.823124, 2.817291, 4.085289], [2.826, 2.826, 12.263128], [2.867784, 2.853099, 20.431395], [2.855936, 5.465352, 2.096143], [2.854903, 5.500614, 10.219274], [2.868996, 5.495217, 18.380234], [5.641855, 2.644613, 2.089744], [5.623097, 2.674614, 10.219274], [5.613105, 2.640592, 18.349083], [2.798401, 0.151188, 6.137222], [2.797097, 0.151386, 14.306983], [0.027896, 2.975455, 6.135007], [0.028903, 2.977386, 14.306983], [0.055109, 3.04321, 22.479035], [1.250432, 1.621082, 23.980694], [1.085518, 1.747692, 31.73116], [1.086303, 1.748899, 39.531122], [4.008444, 1.124781, 24.876441], [3.911518, 1.078308, 32.741997], [3.920521, 1.091679, 40.549405], [3.885185, 1.018554, 0.266785], [1.850951, 4.619921, 23.978942], [1.740482, 4.573692, 31.73116], [1.734097, 4.572524, 39.528324], [4.58727, 3.930244, 24.932522], [4.566482, 3.904308, 32.741997], [4.551914, 3.921728, 40.559884], [4.616544, 3.865107, 0.258932], [0.743876, 0.315275, 26.395424], [0.725158, 0.326545, 34.187413], [0.74307, 0.337116, 41.984528], [2.102297, 3.166497, 26.37912], [2.100842, 3.152545, 34.187413], [2.088436, 3.159374, 41.98906], [1.092486, 1.742233, 28.838643], [1.085518, 1.747692, 36.643667], [1.089796, 1.745415, 44.474754], [3.930077, 1.097108, 27.778926], [3.911518, 1.078308, 35.63283], [3.934691, 1.094487, 43.423837], [1.721405, 4.55555, 28.869276], [1.740482, 4.573692, 36.643667], [1.763903, 4.591236, 44.445497], [4.562612, 3.911952, 27.820837], [4.566482, 3.904308, 35.63283], [4.573528, 3.911901, 43.449557], [5.013325, 5.546437, 22.401858], [4.91919, 5.328491, 30.284454], [4.926842, 5.325455, 38.089084], [4.965667, 5.358132, 45.870305], [3.55384, 2.495392, 30.279988], [3.551158, 2.499455, 38.089084], [3.508697, 2.518552, 45.870387], [0.07568, -0.016287, 24.442801], [0.0, 0.0, 32.236578], [0.004161, 0.004545, 40.036186], [2.825376, 2.8374, 24.445568], [2.826, 2.826, 32.236578], [2.818489, 2.82989, 40.039956], [2.884069, 2.821184, 0.027756], [0.005288, -0.00231, 28.331221], [0.0, 0.0, 36.138249], [0.029378, 0.000387, 43.917487], [2.82565, 2.83798, 28.328379], [2.826, 2.826, 36.138249], [2.811951, 2.831959, 43.936534], [2.925, 5.358181, 26.313995], [2.89193, 5.33894, 34.187413], [2.910591, 5.341803, 41.994664], [5.578374, 2.504533, 26.389882], [5.58607, 2.51294, 34.187413], [5.567671, 2.515136, 41.990033], [2.760061, 0.345959, 22.510287], [2.752703, 0.313413, 30.28632], [2.76007, 0.31306, 38.089084], [2.753349, 0.331246, 45.918963], [0.072179, 3.142111, 30.279692], [0.06593, 3.13906, 38.089084], [0.030551, 3.119962, 45.919089]]}}, "run_times": ["r²SCAN relaxation of a strained layer in the DFT code, 4 runs (20 atoms): 30 to 63 s each on 16 vCPUs (AMD EPYC).", "r²SCAN bands and permittivity of a strained layer in the DFT code, 2 runs (20 atoms): 43 to 52 s each on 16 vCPUs (AMD EPYC).", "r²SCAN, HSE06, dielectric-dependent hybrid and spin–orbit levels of a strained layer in the DFT code, 2 runs (20 atoms): 86 to 294 s each on 16 vCPUs (AMD EPYC, Intel Xeon).", "r²SCAN relaxation of the superlattice (120 atoms): 147 s on 16 vCPUs (AMD EPYC)."]}